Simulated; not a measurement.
{"formula": "Cu2Ga2Se3S", "space_group": "C2", "property": "dielectric response", "method": {"name": "r²SCAN perturbation theory, at 0 K", "program": "dft", "known_error": "In our tests against measurements, in r²SCAN, electronic permittivities over 5, in transition metals' compounds, were typically 16% too high (12 crystals), and static ones under 20 in those compounds were 13% off (10, mostly measured at room temperature)."}, "notes": ["In our tests on crystals that have gaps under 1.5 eV and no Pb or Bi, the electronic permittivity was up to 40% off.", "Our six compounds of Cu had electronic permittivities 15 to 38% too high.", "The indices and the reflectance, at normal incidence, hold well below the gap and above the vibrations, and the polarisability is by Clausius and Mossotti's relation. A single permittivity is a mean over directions, and the single index and the reflectance follow from the mean electronic permittivity. The principal indices are listed lowest first, and the birefringence is their spread.", "Tensors have x along a and y in the plane of a and b, and a Born tensor is that of the atom at its site's listed position, with a row for each direction of the field. An element's sites are numbered in the structure's order.", "The listed frequencies are harmonic, at Γ and transverse, with each degenerate set given once. Stability away from Γ wasn't calculated.", "The static permittivity is for a cell that keeps its shape, so it leaves out any part from a piezoelectric strain.", "The remaining notes are on the crystal's structure and ground state.", "r²SCAN puts Cu's and Ag's filled d levels too high, so such a compound's gap is typically 0.6 to 1.1 eV too narrow, and can close."], "caution": "Some of these results are doubtful; see the notes after them.", "structure": {"cell": {"a": 12.236, "b": 5.542, "c": 5.526, "beta": 116.53}, "sites": [["Cu", "4c", 0.1177, 0, 0.8518], ["Ga", "4c", 0.1232, 0.4804, 0.3787], ["Se", "2a", 0, 0.7396, 0], ["Se", "4c", 0.2502, 0.735, 0.7568], ["S", "2b", 0, 0.2409, 0.5]], "relaxed_in": "r²SCAN", "starting_structure": "a calculated one from the Open Quantum Materials Database"}, "values": {"static_permittivity": 11.3, "electronic_permittivity": 8.91, "ionic_permittivity": 2.42, "refractive_index": 2.99, "principal_refractive_indices": [2.972, 2.977, 3.006], "birefringence": 0.034, "reflectance_below_the_gap": 0.248, "electronic_polarisability_Å3_per_formula_unit": 29.0, "static_permittivity_tensor": [[11.6, 0, 0.3], [0, 11.0, 0], [0.3, 0, 11.4]], "electronic_permittivity_tensor": [[8.86, 0, 0.07], [0, 8.86, 0], [0.07, 0, 9.01]], "born_charges_e": [{"site": "Cu", "mean": 0.82, "tensor": [[0.87, 0.13, -0.07], [0, 0.79, 0.26], [-0.02, -0.02, 0.8]]}, {"site": "Ga", "mean": 2.7, "tensor": [[2.8, 0.09, 0.12], [-0.09, 2.62, 0.23], [0.09, -0.24, 2.69]]}, {"site": "Se1", "mean": -1.69, "tensor": [[-1.2, 0, -0.27], [0, -1.43, 0], [-0.35, 0, -2.43]]}, {"site": "Se2", "mean": -1.71, "tensor": [[-1.68, -0.58, -0.2], [-0.68, -1.88, -0.32], [-0.19, -0.32, -1.56]]}, {"site": "S", "mean": -1.95, "tensor": [[-2.8, 0, 0.56], [0, -1.62, 0], [0.59, 0, -1.44]]}], "infrared_active_frequencies_cm-1": [67, 72, 89, 94, 102, 104, 150, 157, 178, 183, 187, 188, 205, 214, 238, 243, 245, 246, 287, 320, 327], "permittivity_that_each_adds": [0.01, 0.0, 0.07, 0.01, 0.0, 0.0, 0.04, 0.01, 0.0, 0.24, 0.1, 0.12, 0.03, 0.07, 0.61, 0.27, 0.14, 0.18, 0.02, 0.11, 0.37], "other_optical_frequencies_cm-1": [], "highest_polar_longitudinal_frequency_cm-1": 349}, "ground_state": {"method": "r²SCAN", "program": "dft", "energy_above_hull_meV_per_atom": 4, "magnetic_order": "none"}, "notes_on_the_results": {"notes": ["The k-mesh may be coarse for the vibrations. It wasn't refined further, since a small error in their forces would change the static permittivity by under 4%.", "The least direct gap is only 0.73 eV in r²SCAN, whose gaps are usually too narrow, so the electronic permittivity and the figures that grow with it may be too large. In our tests r²SCAN's ε∞ was 7% above measurement in GaAs, but 29% in Cu₂O, whose band edge has d states.", "Of the 2.42 that the ions add to the mean permittivity, 0.61 comes from the vibration at 238 cm⁻¹ (kinetic energy 52% Se and 45% Ga), 0.37 from that at 327 cm⁻¹ (83% S and 16% Ga) and 0.27 from that at 243 cm⁻¹ (54% Se and 46% Ga). The lowest vibration that adds 0.1 or more is at 183 cm⁻¹ (64% Se and 31% Cu), and adds 0.24. The polar vibrations' mean frequency, weighted by what each adds and taken over inverse squares, is 230 cm⁻¹. That leaves out those under 150 cm⁻¹, which together add only 0.09.", "The lowest optical vibration's kinetic energy is 59% Cu and 28% Se, and the highest one's 83% S and 16% Ga."]}, "run_times": {"this_property": ["r²SCAN DFPT Γ-point phonons, permittivity and Born charges with their ground state (8 atoms, 245 k-points, further k-points of its own for the field's response): 2.4 min on 16 vCPUs (AMD EPYC)."]}}